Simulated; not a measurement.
{"formula": "Mn2Pd4InSn", "space_group": "R-3m", "property": "relaxed structure and formation energy", "method": {"name": "r²SCAN", "program": "dft", "known_error": "On magnetic metals in our tests, it missed measured formation enthalpies by 0.08 eV per atom and volumes by 2% on average. Its competing phases and elements may have used any of our builds. Put on one zero, their energies agreed within 0.13 meV per atom in nine of ten, but about one magnetic run in fifty ended in another state."}, "notes": ["A learned potential took the relaxation's first steps, and DFT finished it. No distortion of lower symmetry was looked for, except any that an order of spins or orbitals brings, so the crystal may be unstable against one.", "The values with spin–orbit coupling rest on a further run, with no atom moved and the spins started along c. All the others leave it out.", "The hull is built from a list of measured and predicted phases of these elements, in the same method. Most of those were relaxed by a learned potential and then loosely by DFT, which in a few left the potential's cell as it was.", "In our tests the cohesive energies of 22 transition metals missed by 0.4 eV per atom on average, and a compound carries its elements' errors in proportion.", "The states at the Fermi level are averaged over about 0.1 eV.", "A label such as Pd1 counts that element's sites, in the structure's order.", "Our list of phases has no other structure of this formula, so none was compared.", "The relaxed crystal is itself among the listed phases, one from the Materials Project.", "r²SCAN puts grey tin, the reference for Sn, about 0.1 eV per atom too far below white tin, the metal (against the real difference in Mehl et al., arXiv:2010.07168). So a metal's formation energy can be about 0.1 eV too high for each Sn atom, as our fit to measured intermetallics also finds, with a wide scatter. That changes its energy above the hull only where elemental Sn is a competing phase.", "r²SCAN can give a metal moments that are too large, or that the real one lacks, and can choose the wrong order."], "structure": {"cell": {"a": 4.514, "c": 22.113}, "sites": [["Mn", "6c", 0, 0, 0.251], ["Pd", "6c", 0, 0, 0.1258], ["Pd", "6c", 0, 0, 0.3756], ["In", "3a", 0, 0, 0], ["Sn", "3b", 0, 0, 0.5]], "relaxed_in": "r²SCAN", "before_relaxation": {"source": "a calculated one from the Materials Project", "space_group": "R-3m", "cell": {"a": 4.536, "c": 22.329}, "sites": [["Mn", "6c", 0, 0, 0.2504], ["Pd", "6c", 0, 0, 0.1252], ["Pd", "6c", 0, 0, 0.3753], ["In", "3a", 0, 0, 0], ["Sn", "3b", 0, 0, 0.5]]}}, "values": {"formation_energy_eV_per_atom": -0.549, "energy_above_hull_meV_per_atom": 0, "cohesive_energy_eV_per_atom": 4.11, "band_gap_eV": 0.0, "states_at_fermi_level_per_eV_per_atom": 0.37, "unenhanced_sommerfeld_coefficient_mJ_per_K2_per_mol_of_atoms": 0.87, "density_g_per_cm3": 9.82, "volume_Å3_per_atom": 16.26, "magnetic_order": "ferromagnetic", "kind_of_order_is_decided_in_this_method": true, "net_moment_μB_per_formula_unit": 8.87, "formation_energy_with_spin_orbit_eV_per_atom": -0.545, "band_gap_with_spin_orbit_eV": 0.0, "states_at_fermi_level_with_spin_orbit_per_eV_per_atom": 0.37, "dimensions_of_bonding": 3, "is_polar": false, "nearest_neighbours_Å": {"Mn–Pd": 2.75, "Pd–Sn": 2.75, "Pd–In": 2.77}, "neighbours": {"Mn": "8 Pd (4 at 2.75, 1 at 2.77 and 3 at 2.78 Å), 3 In at 3.18 Å and 3 Sn at 3.20 Å", "Pd1": "3 Sn at 2.76 Å, 4 Mn (1 at 2.77 and 3 at 2.78 Å), 1 In at 2.78 Å and 6 Pd (3 at 3.17 and 3 at 3.19 Å)", "Pd2": "1 Sn at 2.75 Å, 4 Mn at 2.75 Å, 3 In at 2.77 Å and 6 Pd (3 at 3.19 and 3 at 3.21 Å)", "In": "8 Pd (6 at 2.77 and 2 at 2.78 Å) and 6 Mn at 3.18 Å", "Sn": "8 Pd (2 at 2.75 and 6 at 2.76 Å) and 6 Mn at 3.20 Å"}, "lowest_mixture_of_other_formulas": [{"formula": "Pd2MnIn", "space_group": "Fm-3m", "share_of_atoms": 0.5, "formation_energy_eV_per_atom": -0.563, "structure_is_from": "the Materials Project"}, {"formula": "Pd2MnSn", "space_group": "Fm-3m", "share_of_atoms": 0.5, "formation_energy_eV_per_atom": -0.529, "structure_is_from": "the Materials Project"}], "energy_above_that_mixture_meV_per_atom": -4}, "notes_on_the_results": {"notes": ["The formation energy is relative to antiferromagnetic δ-Mn (lower in r²SCAN than its usual form), fcc Pd (ferromagnetic in r²SCAN, unlike the real metal; the moments lower that metal by about 10 meV per Pd atom), tetragonal In and grey Sn."]}, "run_times": {"relaxation_and_ground_state": ["r²SCAN single point, 2 runs (8 atoms, spin-polarised): 14 s (64 k-points) and 24 s (864 k-points) on 4 vCPUs (Intel Xeon).", "r²SCAN relaxation (8 atoms, 256 k-points, spin-polarised, 4 steps): 18 s on 4 vCPUs (Intel Xeon 6975P-C).", "r²SCAN single point, 4 runs (spin-polarised, light settings): from 14 s (8 atoms, 256 k-points) to 31 s (16 atoms, 128 k-points) on 4 vCPUs, summing to 84 s.", "r²SCAN single point, 6 runs (spin-polarised): from 12 s (16 atoms, 128 k-points, light settings) to 28 s (32 atoms, 64 k-points, light settings) on 16 vCPUs (AMD EPYC), summing to 1.7 min.", "r²SCAN relaxation (16 atoms, 128 k-points, spin-polarised, 5 steps): 22 s on 16 vCPUs (AMD EPYC).", "r²SCAN single point with band energies (8 atoms, 864 k-points, bands at 180 k-points, spin-polarised): 51 s on 4 vCPUs (Intel Xeon 6975P-C).", "r²SCAN single point with density of states (8 atoms, 196 k-points, 1,568-point k-mesh for the density of states, spin-polarised): 20 s on 4 vCPUs (AMD EPYC 9R45).", "r²SCAN+SOC single point with density of states (8 atoms, 196 k-points, 1,568-point k-mesh for the density of states): 5.0 min on 4 vCPUs (AMD EPYC 9R45).", "Together these used 67 vCPU-minutes."]}}